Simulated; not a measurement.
{"formula": "SnTe", "space_group": "R3m", "property": "relaxed structure and formation energy", "method": {"name": "r²SCAN+rVV10", "program": "our DFT code", "known_error": "On compounds with a large volume per atom in our tests, it missed measured formation enthalpies by 0.06 eV per atom and volumes by 1.7% on average. Its competing phases and elements may have used any of our builds. Put on one zero, their energies agreed within 0.13 meV per atom in nine of ten, but about one magnetic run in fifty ended in another state."}, "notes": ["A learned potential took the relaxation's first steps, and DFT finished it. No distortion of lower symmetry was looked for, except any that an order of spins or orbitals brings, so the crystal may be unstable against one.", "The values with spin–orbit coupling rest on a further run, with no atom moved. All the others leave it out. In our tests on six compounds, our DFT code and VASP differed by 0.01 eV per atom on average in the coupling's effect on the formation energy.", "The hull is built from a list of measured and predicted phases of these elements, in the same method. Most of those were relaxed by a learned potential and then loosely by DFT, which in a few left the potential's cell as it was.", "The formation energy is relative to grey Sn and trigonal Te.", "Its two gaps alone don't show whether spin–orbit coupling has inverted the bands.", "With spin–orbit coupling a gap in r²SCAN+rVV10 is usually too narrow, unless the bands are inverted, so it needn't be nearer the real one than the gap without."], "caution": "Some of these results are doubtful; see the notes after them.", "values": {"formation_energy_eV_per_atom": -0.284, "energy_above_hull_meV_per_atom": 0, "cohesive_energy_eV_per_atom": 3.27, "band_gap_eV": 0.24, "gap_is_direct": true, "least_direct_gap_eV": 0.24, "density_g_per_cm3": 6.4, "volume_Å3_per_atom": 31.93, "magnetic_order": "none", "formation_energy_with_spin_orbit_eV_per_atom": -0.271, "band_gap_with_spin_orbit_eV": 0.08, "least_direct_gap_with_spin_orbit_eV": 0.08, "dimensions_of_bonding": 3, "is_polar": true, "nearest_neighbours_Å": {"Sn–Te": 3.08}, "neighbours": {"Sn": "6 Te (3 at 3.08 and 3 at 3.27 Å) [SnTe₆ octahedron, angles 86 to 93°]", "Te": "6 Sn (3 at 3.08 and 3 at 3.27 Å)"}, "lowest_mixture_of_other_formulas": [{"formula": "Sn7Te8", "space_group": "R3m", "share_of_atoms": 0.938, "formation_energy_eV_per_atom": -0.26, "structure_is_from": "our own calculations"}, {"formula": "Sn", "share_of_atoms": 0.062}], "energy_above_that_mixture_meV_per_atom": -40}, "measured": ["Measured at an unlisted temperature, in space group Fm-3m: a = 6.320 Å (Russian Journal of Inorganic Chemistry 31, 729, 1986; COD 4031692). The relaxed volume is 1.2% larger. The relaxed crystal is less symmetric than the measured one: its cell's shape differs by strains of up to 0.8%, and its atoms are displaced by up to 0.08 Å.", "The measured enthalpy of formation is −0.314 ± 0.043 eV per atom, at 298 K, by mass spectrometry of the vapour, for the crystal whose published structure has space group Fm-3m (Colin and Drowart, WADD Technical Report 60-782, Part XVII, 1964).", "The measured band gap is about 0.18 eV, at 300 K, for the crystal whose published structure has space group Fm-3m (quoted by Nan et al., ACS Applied Materials & Interfaces, 2023).", "The measured topological class is that of a topological crystalline insulator, at 30 and 130 K, by angle-resolved photoemission, on a single crystal, for the crystal whose published structure has space group Fm-3m (Tanaka et al., arXiv:1206.5399, 2012).", "The measured bulk modulus is 37.8 GPa, from the elastic constants, for the crystal whose published structure has space group Fm-3m (quoted by Toher et al., arXiv:1611.05714, 2016).", "The measured isotropic shear modulus is 20.8 GPa, from the elastic constants, for the crystal whose published structure has space group Fm-3m (quoted by Toher et al., arXiv:1611.05714, 2016).", "The measured isotropic Poisson's ratio is 0.267, from the elastic constants, for the crystal whose published structure has space group Fm-3m (quoted by Toher et al., arXiv:1611.05714, 2016).", "The measured melting point is 1079 K, for the crystal whose published structure has space group Fm-3m (quoted by Seko et al., arXiv:1310.1546, 2013).", "The measured thermal conductivity of the lattice is 3.78 W/(m K), after subtracting an estimated electronic part of 5.34 W/(m K), at 323 K, by laser flash, on a polycrystal, for the crystal whose published structure has space group Fm-3m (Aminzare et al., Sustainable Energy & Fuels, 2018).", "The measured electronic permittivity is 45, for the crystal whose published structure has space group Fm-3m (quoted by Sihi and Pandey, arXiv:2008.05694, 2020).", "A measured enthalpy of formation is usually for about 298 K, and from the elements in their standard states. It includes zero-point motion and the heat that the compound and its elements take up from 0 K, which a calculated formation energy leaves out.", "A measured gap includes the effects of vibrations and of spin–orbit coupling, which usually narrow it, and an optical one is lower again by the exciton's binding. Where the gap is indirect, a value that isn't said to be direct or indirect may be the lowest direct gap.", "Measured on SnTe (NaCl type, Fm-3m): band gap 0.18 eV (at L).", "Measured on SnTe (NaCl type, Fm-3m): band gap 0.18 eV (300 K).", "Measured on SnTe (NaCl type, Fm-3m): band gap 0.3 eV.", "Measured on SnTe (rock-salt, Fm-3m): band gap 0.3 eV (0 K, direct).", "Measured on SnTe (rock salt): band gap 0.18 eV (300 K, direct).", "Measured on SnTe (rock salt, Fm-3m): band gap 0.18 eV.", "Measured on SnTe (Fm-3m): cohesive energy 568 kJ/mol, or 2.94 eV per atom (heats of formation).", "Measured on SnTe (Fm-3m): cohesive energy 568 kJ/mol (heats of formation).", "Measured on SnTe (Fm-3m): density 6.15 g/cm³ (solid at the melting point).", "Measured on SnTe (β, cubic, Fm-3m): density 6.445 g/cm³.", "Measured on SnTe (Fm-3m): density 6.45 g/cm³ (298 K).", "Measured on SnTe (Fm-3m): formation enthalpy -60.6 kJ/mol (give or take 0.043, at 298 K, by mass spectrometry of the vapour).", "Measured on SnTe (cubic, Fm-3m): formation enthalpy -61.1 kJ/mol.", "Measured on SnTe (NaCl structure (B1), Fm-3m): formation enthalpy -61.2 kJ/mol (298 K).", "Measured on SnTe (Fm-3m): volume 31.45 Å³/atom (diffraction).", "Measured on SnTe (Fm-3m): volume 31.11 Å³/atom (diffraction)."], "structure": {"cell": {"a": 4.469, "c": 11.078}, "sites": [["Sn", "3a", 0, 0, 0], ["Te", "3a", 0, 0, 0.4852]], "relaxed_in": "r²SCAN+rVV10", "before_relaxation": {"source": "a calculated one from the Open Quantum Materials Database", "space_group": "R3m", "cell": {"a": 4.493, "c": 11.33}, "sites": [["Sn", "3a", 0, 0, 0], ["Te", "3a", 0, 0, 0.4791]]}}, "notes_on_the_results": {"notes": ["With a gap as narrow as this crystal's, r²SCAN+rVV10 can put the wrong valley lowest, as it does in Ge.", "Through its 6 Te, Sn shares edges with 12 Sn, and corners with 6 Sn (Sn–Te–Sn 175°).", "Another structure of this formula, a measured one (COD 4031692) in space group Fm-3m, lies 1 meV per atom above the crystal, which counts as a tie, and has nearly the same volume.", "The relaxed crystal is itself among the listed phases, one built by analogy with a form of GeTe.", "No moments survive from a start with parallel spins.", "The band gap is direct, at the zone-boundary point k = (0.5, 0, 0.5). Here k is in the reciprocal axes of the conventional cell.", "In r²SCAN+rVV10, a gap as narrow as this crystal's is often half the real one, or less."]}, "run_times": {"relaxation_and_ground_state": ["The learned potential PET-MAD, first guess at the structure, which DFT may not use (2 atoms): 12 s on 4 vCPUs (AMD EPYC).", "Our DFT code, r²SCAN+rVV10 single point, 2 runs (2 atoms): 3 s (5×5×5 k-mesh, spin-polarised) and 5 s (6×6×6 k-mesh) on 4 vCPUs (AMD EPYC).", "Our DFT code, r²SCAN+rVV10 relaxation, 2 runs (2 atoms): 6 s (9×9×9 k-mesh, 5 steps) and 9 s (7×7×7 k-mesh, 7 steps) on 4 vCPUs (AMD EPYC).", "Our DFT code, r²SCAN+rVV10 single point with band energies, 3 runs (2 atoms, 7×7×7 k-mesh): from 5 s (bands at 33 k-points) to 8 s (bands at 190 k-points) on 4 vCPUs (AMD EPYC), summing to 18 s.", "Our DFT code, r²SCAN+rVV10+SOC single point with band energies, 2 runs (2 atoms, 6×6×6 k-mesh): 7 s (bands at 10 k-points) and 8 s (with a search for the band edges over many further k-points) on 4 vCPUs (AMD EPYC).", "Together these used 4.5 vCPU-minutes."]}}